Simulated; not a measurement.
{"material": "amorphous SiO₂/largely crystalline HfO₂ with an oxide layer of 50% Ca and 50% Mg", "family": "dipole layers between amorphous silica and largely crystalline hafnia", "design": {"dopant": "Mg", "codopant": "Ca", "share": 50}, "added_cations_1e14_per_cm2": {"Ca": 3.63, "Mg": 3.63}, "method": "Learned potentials made this structure. NEP89 quenched the two films, and PET-MAD relaxed them, and then, with every mass set to 25 u, melted the middle of the stack at 5000 K, held it at 3200 K for 4.5 ps, cooled it to 1400 K in 9 ps and then to 100 K, and relaxed it. r²SCAN at 500 eV (PAW, Γ point, dipole correction) then relaxed it for up to 12 steps, towards 0.12 eV/Å. Atoms tagged 0 stayed where the potentials put them, and those tagged 2 moved as one body. The undoped stacks' and crystalline oxides' values were calculated beforehand in the DFT code, with the same PAW files. A threshold shift is the vacuum step of a blank, which is the same stack with a layer of HfO₂, less this stack's.", "check_against_measurements": "This method missed its check: for six elements, differences between mean shifts were 0.32 V off, where 0.25 was allowed and predicting no change gives 0.44. That supports a large change's direction, and not its size. The other quantities are unchecked. No measured shift was compared for Ca.", "limits": "There is no silicon channel, gate metal or fixed charge, and the layer was put at the interface by hand. The potentials have no explicit long-range electrostatics. PET-MAD's energies favour large dipoles more than r²SCAN's do, so it probably exaggerates differences between layers. The slab's free faces can set its gap. The melt's height is fixed by an assumed volume for each oxide, which the added thickness mostly repeats.", "note": "This is one small glass. Its step scatters from glass to glass by 0.6 to 1.2 V, depending on the layer, so only the mean of many is a prediction. A state's shares are as the DFT code divides it among the atoms, and another division would give other shares.", "zero_of_the_shifts": "The blank only adds HfO₂ to HfO₂, which should shift nothing, yet its vacuum step lies 0.26 ± 0.05 V from that of the stack with no layer, for an unknown cause. So the zero of these shifts is unsure by about that much, and those from the blank were mostly more negative than the measured ones.", "threshold_shift_of_all_cells_V": {"mean": -0.598, "standard_error": 0.076, "cells": 128, "mean_from_the_stack_with_no_layer": -0.333}, "r2SCAN": {"vacuum_step_hafnia_less_silica_eV": -1.792, "slab_gap_eV": 3.694, "highest_filled_state_shares": {"O": 0.95, "Si": 0.04, "Hf": 0.0, "Ca": 0.02, "Mg": 0.0}, "lowest_empty_state_shares": {"O": 0.39, "Si": 0.0, "Hf": 0.61, "Ca": 0.0, "Mg": 0.0}, "threshold_shift_V": 0.453, "largest_force_left_eV_per_angstrom": 0.118, "dopants": {"Ca": {"effective_coordination_number": 4.27, "oxygen_bond_angstrom": 2.346, "share_of_its_oxygens_on_Si": 0.72, "share_of_its_oxygens_on_Hf": 0.44}, "Mg": {"effective_coordination_number": 4.27, "oxygen_bond_angstrom": 2.035, "share_of_its_oxygens_on_Si": 0.69, "share_of_its_oxygens_on_Hf": 0.38}}, "Si_O_Si_bridges": 39, "oxygens_on_one_Si": 17, "O_O_bonds": 0}, "structure_from_the_learned_potentials": {"cell_angstrom": [10.5, 10.5, 29.0], "elements": "O Si O O O O Si O O O Si O O O Si O O Si O Si O Si O O O Si O Si Si O Si Si O O O O Si O O O O O Si O O O O O Si Si Si Si O O O O O O O O Si O O Si Si Si O O Si O Si O Hf O O O Hf Hf Hf O O O Hf Hf O O O Hf Hf O O Hf O O O O Hf O O Hf Hf Hf O O O O O O Hf O Hf O O O O O Hf O Hf Hf O Hf O Hf O O O O O O Hf O Hf O O O O O Hf Hf O O O O Ca Mg O O O O Ca O Ca O O O Ca Mg Mg Mg", "tags": "1010111101100101101110101000101111011100001000010010101001000001011011002222222111221221121211111221122211222111212121212121212122112212121112111111111111111111", "positions_angstrom": [[5.157, 1.429, 13.614], [9.276, 6.598, 9.044], [9.429, 8.976, 11.929], [2.996, 5.014, 5.327], [6.148, 2.114, 11.176], [7.43, 10.36, 11.111], [0.914, 3.6, 15.256], [0.727, 0.001, 10.588], [1.563, 6.036, 7.058], [6.962, 7.893, 12.305], [0.212, 9.979, 12.095], [9.256, 2.443, 7.611], [2.486, 1.594, 9.051], [0.484, 3.344, 13.68], [8.118, 1.306, 7.5], [8.74, 2.319, 10.911], [2.787, 4.675, 10.527], [5.619, 5.34, 8.598], [2.416, 7.892, 10.744], [2.075, 0.903, 10.442], [6.733, 3.655, 13.342], [3.418, 9.474, 7.581], [10.375, 0.893, 12.876], [8.483, 7.932, 8.525], [1.26, 9.12, 12.914], [4.455, 5.193, 6.03], [5.246, 6.572, 5.667], [1.819, 4.564, 6.394], [3.492, 8.999, 10.568], [4.248, 5.209, 7.687], [2.197, 9.003, 16.036], [1.304, 3.94, 10.401], [2.342, 1.432, 13.616], [8.894, 6.287, 10.547], [0.328, 7.123, 8.99], [4.981, 8.472, 10.839], [7.833, 9.305, 12.263], [0.34, 4.74, 11.346], [0.644, 3.569, 8.898], [4.739, 2.2, 7.744], [10.146, 8.079, 6.616], [4.772, 8.794, 7.005], [5.31, 7.801, 12.276], [6.522, 4.073, 8.078], [7.016, 1.912, 6.466], [3.622, 9.763, 9.183], [6.17, 6.789, 8.125], [3.153, 0.032, 11.351], [5.922, 2.996, 6.988], [5.887, 7.631, 6.752], [7.495, 1.406, 10.542], [8.675, 8.676, 7.1], [0.625, 9.562, 16.176], [8.685, 10.321, 7.148], [1.547, 2.362, 11.271], [0.257, 4.085, 6.291], [2.465, 3.141, 6.915], [4.727, 8.815, 13.388], [2.119, 8.528, 7.434], [7.323, 1.287, 8.915], [10.026, 3.853, 7.744], [3.101, 0.407, 6.848], [5.366, 3.873, 5.728], [4.226, 4.973, 11.333], [0.922, 7.451, 7.497], [5.667, 2.635, 12.636], [4.38, 3.653, 12.271], [9.201, 5.213, 8.145], [1.048, 2.025, 12.948], [5.351, 5.153, 10.162], [3.167, 1.871, 7.596], [7.318, 8.254, 6.262], [9.715, 2.424, 22.144], [8.36, 9.428, 23.604], [3.11, 5.924, 23.614], [8.36, 5.923, 23.606], [9.728, 5.922, 22.137], [7.059, 4.171, 23.243], [9.728, 9.425, 22.135], [1.26, 3.601, 18.971], [4.155, 0.646, 17.904], [6.526, 9.892, 16.254], [1.813, 7.673, 23.244], [7.065, 7.674, 23.235], [7.184, 9.185, 19.172], [8.302, 0.688, 21.654], [5.91, 2.426, 23.672], [10.442, 2.446, 18.112], [8.542, 7.662, 19.525], [3.052, 4.166, 21.663], [3.901, 2.441, 19.87], [1.805, 0.676, 23.251], [9.187, 4.045, 17.876], [4.369, 9.456, 19.955], [2.309, 6.166, 18.316], [6.556, 1.125, 18.646], [5.632, 9.647, 17.934], [0.658, 2.424, 23.673], [5.581, 4.171, 21.859], [5.157, 2.476, 17.973], [2.935, 4.38, 19.524], [4.476, 5.924, 22.141], [0.332, 4.171, 21.861], [5.92, 5.929, 23.664], [0.17, 2.438, 16.108], [9.363, 0.516, 17.871], [3.064, 7.676, 21.66], [5.58, 0.678, 21.859], [4.464, 2.425, 22.151], [1.29, 0.924, 18.603], [2.97, 0.466, 19.555], [4.184, 5.987, 20.067], [5.921, 9.422, 23.665], [9.733, 7.862, 17.945], [5.591, 7.675, 21.848], [9.161, 2.391, 19.9], [7.058, 0.677, 23.243], [5.257, 2.714, 16.055], [4.475, 9.426, 22.143], [0.468, 9.5, 18.293], [3.101, 2.427, 23.632], [3.229, 7.741, 19.357], [8.302, 4.165, 21.655], [8.183, 4.382, 19.502], [0.668, 5.927, 23.668], [1.773, 9.2, 19.898], [3.109, 9.427, 23.615], [2.533, 3.622, 15.47], [0.332, 0.678, 21.86], [3.051, 0.688, 21.665], [5.679, 5.732, 17.617], [4.916, 7.68, 17.995], [1.807, 4.171, 23.25], [8.352, 2.426, 23.623], [4.022, 4.283, 17.87], [0.342, 7.674, 21.851], [6.377, 3.936, 18.752], [8.315, 7.676, 21.65], [8.194, 0.508, 19.524], [2.647, 5.651, 16.337], [9.592, 9.485, 20.032], [0.668, 9.421, 23.667], [4.547, 5.685, 15.832], [9.49, 5.896, 20.086], [0.556, 7.049, 11.456], [5.96, 4.347, 15.038], [4.587, 6.288, 12.285], [2.246, 7.444, 15.567], [3.214, 10.034, 15.338], [2.47, 8.918, 17.68], [8.55, 4.325, 11.694], [7.731, 9.955, 13.738], [9.211, 5.932, 16.689], [7.065, 5.435, 16.256], [0.589, 5.121, 15.722], [7.327, 6.262, 18.81], [8.973, 10.388, 15.579], [2.995, 9.967, 13.376], [5.847, 10.143, 14.41], [3.704, 1.98, 14.95]]}, "structure_after_r2SCAN": {"cell_angstrom": [10.5, 10.5, 29.0], "elements": "O Si O O O O Si O O O Si O O O Si O O Si O Si O Si O O O Si O Si Si O Si Si O O O O Si O O O O O Si O O O O O Si Si Si Si O O O O O O O O Si O O Si Si Si O O Si O Si O Hf O O O Hf Hf Hf O O O Hf Hf O O O Hf Hf O O Hf O O O O Hf O O Hf Hf Hf O O O O O O Hf O Hf O O O O O Hf O Hf Hf O Hf O Hf O O O O O O Hf O Hf O O O O O Hf Hf O O O O Ca Mg O O O O Ca O Ca O O O Ca Mg Mg Mg", "tags": "1010111101100101101110101000101111011100001000010010101001000001011011002222222111221221121211111221122211222111212121212121212122112212121112111111111111111111", "positions_angstrom": [[5.113, 1.505, 13.613], [9.276, 6.598, 9.044], [9.442, 9.022, 11.984], [2.996, 5.014, 5.327], [6.133, 2.128, 11.179], [7.437, 10.379, 11.104], [0.801, 3.784, 15.163], [0.711, 0.048, 10.616], [1.563, 6.036, 7.058], [6.968, 7.955, 12.358], [0.211, 10.045, 12.135], [9.256, 2.443, 7.611], [2.486, 1.594, 9.051], [0.427, 3.464, 13.585], [8.118, 1.306, 7.5], [8.721, 2.344, 10.913], [2.802, 4.71, 10.498], [5.619, 5.34, 8.598], [2.435, 7.931, 10.79], [2.056, 0.946, 10.446], [6.72, 3.726, 13.302], [3.418, 9.474, 7.581], [10.348, 0.975, 12.898], [8.483, 7.932, 8.525], [1.292, 9.236, 12.95], [4.455, 5.193, 6.03], [5.246, 6.572, 5.667], [1.819, 4.564, 6.394], [3.502, 9.044, 10.585], [4.248, 5.209, 7.687], [2.103, 9.244, 15.949], [1.31, 3.991, 10.376], [2.315, 1.57, 13.584], [8.875, 6.318, 10.547], [0.328, 7.123, 8.99], [4.994, 8.526, 10.858], [7.841, 9.365, 12.286], [0.348, 4.806, 11.303], [0.644, 3.569, 8.898], [4.739, 2.2, 7.744], [10.146, 8.079, 6.616], [4.772, 8.794, 7.005], [5.316, 7.863, 12.297], [6.522, 4.073, 8.078], [7.016, 1.912, 6.466], [3.622, 9.763, 9.183], [6.17, 6.789, 8.125], [3.16, 0.094, 11.335], [5.922, 2.996, 6.988], [5.887, 7.631, 6.752], [7.484, 1.425, 10.54], [8.675, 8.676, 7.1], [0.566, 9.886, 16.067], [8.685, 10.321, 7.148], [1.522, 2.417, 11.243], [0.257, 4.085, 6.291], [2.465, 3.141, 6.915], [4.719, 8.891, 13.39], [2.119, 8.528, 7.434], [7.323, 1.287, 8.915], [10.026, 3.853, 7.744], [3.101, 0.407, 6.848], [5.366, 3.873, 5.728], [4.228, 5.025, 11.324], [0.922, 7.451, 7.497], [5.65, 2.69, 12.625], [4.367, 3.71, 12.267], [9.201, 5.213, 8.145], [1.016, 2.127, 12.908], [5.366, 5.169, 10.166], [3.167, 1.871, 7.596], [7.318, 8.254, 6.262], [9.59, 2.778, 22.034], [8.235, 9.782, 23.494], [2.984, 6.278, 23.504], [8.234, 6.277, 23.496], [9.602, 6.277, 22.027], [6.933, 4.525, 23.133], [9.602, 9.779, 22.025], [1.186, 3.935, 18.782], [4.03, 1.003, 17.78], [6.453, 10.191, 16.218], [1.688, 8.027, 23.134], [6.939, 8.028, 23.125], [7.074, 9.53, 19.094], [8.176, 1.042, 21.544], [5.785, 2.78, 23.562], [10.319, 2.777, 18.018], [8.441, 8.009, 19.395], [2.926, 4.52, 21.553], [3.803, 2.794, 19.769], [1.68, 1.03, 23.141], [9.094, 4.398, 17.753], [4.255, 9.81, 19.845], [2.199, 6.479, 18.228], [6.439, 1.472, 18.566], [5.52, 9.988, 17.854], [0.532, 2.778, 23.563], [5.455, 4.526, 21.749], [5.059, 2.821, 17.874], [2.831, 4.731, 19.419], [4.35, 6.278, 22.031], [0.206, 4.525, 21.751], [5.794, 6.283, 23.554], [-0.042, 2.662, 15.99], [9.247, 0.849, 17.762], [2.938, 8.03, 21.55], [5.454, 1.032, 21.749], [4.338, 2.779, 22.04], [1.181, 1.264, 18.491], [2.861, 0.822, 19.446], [4.074, 6.33, 19.97], [5.795, 9.776, 23.555], [9.649, 8.191, 17.839], [5.465, 8.03, 21.737], [9.063, 2.745, 19.782], [6.933, 1.031, 23.132], [5.175, 3.018, 15.958], [4.349, 9.78, 22.033], [0.37, 9.838, 18.184], [2.976, 2.781, 23.522], [3.125, 8.072, 19.243], [8.177, 4.519, 21.545], [8.087, 4.741, 19.372], [0.543, 6.282, 23.558], [1.67, 9.557, 19.789], [2.984, 9.781, 23.505], [2.401, 3.761, 15.459], [0.206, 1.032, 21.75], [2.925, 1.042, 21.554], [5.59, 6.068, 17.448], [4.824, 8.006, 17.896], [1.681, 4.525, 23.14], [8.226, 2.78, 23.513], [3.91, 4.619, 17.756], [0.217, 8.029, 21.741], [6.282, 4.306, 18.604], [8.19, 8.03, 21.54], [8.085, 0.839, 19.409], [2.524, 5.864, 16.262], [9.492, 9.828, 19.919], [0.542, 9.775, 23.556], [4.404, 5.951, 15.7], [9.367, 6.247, 19.982], [0.544, 7.109, 11.43], [5.844, 4.614, 14.886], [4.614, 6.334, 12.285], [2.106, 7.672, 15.524], [3.199, 10.225, 15.29], [2.359, 9.202, 17.589], [8.551, 4.353, 11.679], [7.74, 10.07, 13.733], [9.094, 6.281, 16.53], [6.952, 5.762, 16.071], [0.475, 5.326, 15.569], [7.274, 6.61, 18.599], [9.064, 10.936, 15.389], [3.035, 10.112, 13.34], [5.843, 10.255, 14.372], [3.646, 2.083, 14.968]]}, "run_times": ["melt and quench of 2 cells with the learned potential PET-MAD, 64 runs (160 atoms): 2,110 to 10,808 s each on 4 vCPUs (AMD EPYC, Intel Xeon).", "r²SCAN relaxation, 128 runs (160 atoms): 82 to 822 s each on 16 vCPUs (AMD EPYC, Intel Xeon).", "HSE06 single point, 4 runs (160 atoms): 378 to 899 s each on 16 vCPUs (AMD EPYC, Intel Xeon)."]}